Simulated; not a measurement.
{"film": "amorphous In–Ga–Zn oxide (In:Ga:Zn = 4:1:1)", "defect": "one added H", "series": "Added H atoms in amorphous In–Ga–Zn oxide (In:Ga:Zn = 4:1:1), from site to site", "method": "Plane-wave PAW DFT in our DFT code, at the one k-point (¼, ¼, ¼) and at the film's own fixed lattice. r²SCAN found the structures, with the middle of a smooth cutoff at 330 eV in the searches and then at 540 eV. HSE06, DD-PBE0 and HISS are single points at those structures, at 510 eV. DD-PBE0 has 1/ε∞ = 0.257 of exact exchange, by the film's calculated ε∞, and HISS is a double range-separated hybrid. An even number of electrons was relaxed without spin, and then tested for a lower magnetic state in r²SCAN, but in the hybrids only at saddles with a narrow gap. \"HSE06, relaxed\" is no single point, but has each structure converged again in HSE06. At each charge DFT relaxed starting structures about the site, and for a full shell that stayed there a learned potential proposed more. The lowest form at the site was taken, which needn't be the lowest in the cell. Where hops were searched, it then settled, step by step, into any lower minimum that it reaches with its electrons kept, either over less than 0.2 eV or, if that minimum is no hop away, by a way no higher than its lowest hop. Values are for the settled form unless they say otherwise. H was searched throughout one sphere, of radius 3.5 Å about an O, so its forms lie at different places. At +1 it's a hydroxyl. At −1 it was searched as H⁻ on metal, and separately as a hydroxyl beside two electrons that metals trap within 4.2 Å of the H, and a level takes the lower of those in each method unless it says otherwise. That second search mostly began by drawing two metals together as the O between them made way. It had no learned potential, hops or settling, so how fast its form arises is unknown, and charge 0 wasn't started from it. A hop moves an O or H by over 1.5 Å to another site, or changes what an H is bonded to. It keeps any trapped electrons at every minimum and saddle on its way, and in r²SCAN has a barrier back of at least 0.15 eV. Its barrier is r²SCAN's highest saddle over the start, with no zero-point energy or correction for images. Where it has several, those within 0.1 eV of that one were tested too, and some lower ones, as where its prefactor is large. Its rate adds the waiting time over any of them that lengthens the wait by a quarter or more in some method. An untested one may still be the slowest. A rate is along that one way, and counts no time in any minimum but the start. A hop's end may fall further. A single hop may be undone, so these aren't the activation energies of diffusion. Climbing-image nudged elastic bands (NEBs) ran towards the likeliest neighbouring minima. A saddle was sought at each hump, and any that converged was relaxed down both sides, until saddles, or NEBs with no hump, joined the two ends, or a few rounds had run. The lowest hops found are given, with each sort of end in turn. Rates are from harmonic transition-state theory with quantum modes and no thermal expansion, times Skodje and Truhlar's tunnelling factor for a parabolic barrier. A prefactor is one saddle's rate divided by exp(−barrier/kT), so it includes the zero-point energy, which the barrier leaves out. Every method's rate has r²SCAN's prefactor, in which any other mode within 15 cm⁻¹ of zero counts as 15. The modes are the whole cell's, at the lower cutoff. Structures and charges are r²SCAN's. In, Ga and Zn count as bonded to O within 2.65, 2.35 and 2.5 Å, and to H within 2.45, 2.2 and 2.25. A bond to O is broken or made if it passes that by 0.15 Å on both sides. Coordinates are in Å from the O, the vacant site, the H or the middle of two H.", "film's_making": "The film is modelled by 7 cubic, periodic and stoichiometric cells of 174 atoms, with no surface and no hydrogen of their own. A learned potential cooled each from a melt, at 10 K/ps from 1,900 to 700 K, at no pressure. 1 more of this film's cells was dropped for beginning to crystallise. r²SCAN relaxed the cells to zero pressure, though a cube keeps a shear stress of about 1 GPa, and aged them: it put a vacancy (neutral, and +2) or a proton at each O, or a hydride beside each metal atom, relaxed, undid that and relaxed again, and kept any form that was over 0.04 eV lower with no O–O or metal–metal bond. A wider search can still find lower ones. A sputtered or ALD film isn't made so, and its structure may differ.", "known_errors": "At 34 sites r²SCAN's search was repeated with twice the effort and another seed. Of their 50 lowest barriers, 37 stayed within 0.05 eV. The rest moved by a median of 24%, and three several-fold, mostly as the defect began in another form. At the full cutoff and with opposite finite differences, 12 hops' r²SCAN prefactors moved by 0.08 of a decade (root mean square; 20%), but the harmonic approximation itself wasn't tested. Converged again in cells eight times as large, in r²SCAN at the lower cutoff, 61 barriers moved by 0.10 eV (root mean square; 12% of their mean), and most where the defect rearranges the film widely. Nine more had saddles whose filled level lay over r²SCAN's conduction edge or within 0.3 eV of it, and at least four of those ionised. Even with their electrons kept at the defect, the nine fell by 25% on average (17% in HSE06 at those structures), and two by over 75%. At the same structures, 31 r²SCAN barriers differed in VASP by 0.05 eV (root mean square; 6%). Against the RPA at the same structures, 36 barriers of defects with H were on average 12% lower in r²SCAN, and 7 to 8% in HSE06 and DD-PBE0, while HISS's scattered by 12%. For 24 of bare vacancies, the root mean square difference was 5% in HSE06 and DD-PBE0, 10% in r²SCAN and 14% in HISS. ", "lab_check": "We found no measurement of single hops in a film, or of H⁻'s, so only H⁺'s long-range diffusion was tested. For H⁺ in crystalline In₂O₃, HSE06's diffusivity at 450 °C was 6 times the measured one, within our bar of 30 times, but its activation energy was 44% (0.21 eV) too high, which misses our bar of 25%. In amorphous InGaZnO₄, HSE06's diffusivity (a geometric mean of eight cells) was off from four measured ones by a factor of 12 (from the logarithms' root mean square), within the bar of 30, being about 12 times too low at 100 °C and 19 times too high at 400. Its activation energy was 54% (0.44 eV) over the slope through those four, which misses the bar of 25%, and the other methods' were 46 to 68% over. The search was widened after the first comparison, in which HSE06 had a factor of 14 and 61%. The four are from one study, by way of a later paper's figure, of films rich in H whose ratio we took to be 1:1:1, and don't lie on one line: deuterium's slope up to 200 °C is 0.89 eV, and H's from 300 °C is 1.29. In crystalline ZnO, where we set no bar as measured slopes disagree, HSE06's diffusivity at 300 °C was about 85 times two measured ones, which traps may lower. Models of films' anneals and transistors' drift that were built on like calculations have missed their tests against measurements.", "cell": {"atoms": "In48 Ga12 Zn12 O102", "side_Å": 13.17, "film's_density_g/cm³": 6.37}, "site": "cell 5, site 165, an O that was chosen at random, apart from its cell's others", "charges": [{"charge": "+1", "start": {"hydrogen_is": "a hydroxyl", "hydrogen": [{"nearest_O_Å": 0.967, "next_O_Å": 2.47, "between_those_O_Å": 3.21, "nearest_O's_metals": "In at 2.20 Å (6 O), In at 2.21 Å (6 O), In at 2.38 Å (5 O)", "Bader_charge_e": 0.57}]}, "search": "17 relaxations at neighbouring places, 35 NEBs and 53 saddles", "hops": [{"hop": "the proton moves to another O", "saddles_on_the_way": 1, "H_moves_Å": [1.65], "film's_change": {"furthest_move": "O by 0.23 Å"}, "saddle": {"its_unstable_mode_moves_most": "H", "hydrogen": [{"nearest_O_Å": 1.212, "next_O_Å": 1.25, "between_those_O_Å": 2.4, "nearest_O's_metals": "In at 2.13 Å (5 O), In at 2.14 Å (5 O), In at 2.17 Å (6 O)", "Bader_charge_e": 0.6}], "atoms_within_3.5_Å_of_the_moving_H_xyz": "H 0.00 0.00 0.00; O 0.95 0.75 0.04; O -1.11 -0.42 0.42; In 0.03 0.84 1.95; In -2.19 0.66 -1.08; In 2.57 -0.60 -0.37; O 1.74 -1.71 1.17; O -0.56 0.95 -2.48; In 0.46 2.63 -0.92; O -1.50 2.47 -0.14; In -1.96 -1.76 1.92; O 2.10 -0.92 -2.40; O -0.70 -0.55 3.33", "imaginary_wavenumber_cm⁻¹": 1083}, "end": {"hydrogen_is": "a hydroxyl", "hydrogen": [{"nearest_O_Å": 0.977, "next_O_Å": 2.08, "between_those_O_Å": 2.71, "nearest_O's_metals": "In at 2.20 Å (5 O), In at 2.21 Å (5 O), In at 2.21 Å (6 O)", "Bader_charge_e": 0.59}]}, "end_over_the_start_eV": {"r²SCAN": 0.23, "HSE06": 0.21, "DD-PBE0": 0.21, "HISS": 0.21, "HSE06, relaxed": 0.22}, "barrier_eV": {"r²SCAN": 0.49, "HSE06": 0.5, "DD-PBE0": 0.51, "HISS": 0.57, "HSE06, relaxed": 0.5}, "barrier's_range_across_methods": {"eV": 0.08, "percent_of_their_mean": 16}, "zero-point_change_eV": -0.1, "rates": {"100 °C": {"prefactor_THz": 120.0, "log10_of_the_rate_per_second": {"r²SCAN": 7.5, "HSE06": 7.3, "DD-PBE0": 7.2, "HISS": 6.4, "HSE06, relaxed": 7.3}, "range_in_decades": 1.1, "H's_rate_over_D's": 5.0}, "250 °C": {"prefactor_THz": 33.0, "log10_of_the_rate_per_second": {"r²SCAN": 8.8, "HSE06": 8.7, "DD-PBE0": 8.6, "HISS": 8.0, "HSE06, relaxed": 8.7}, "range_in_decades": 0.8, "H's_rate_over_D's": 3.1}, "400 °C": {"prefactor_THz": 17.0, "log10_of_the_rate_per_second": {"r²SCAN": 9.6, "HSE06": 9.5, "DD-PBE0": 9.4, "HISS": 9.0, "HSE06, relaxed": 9.4}, "range_in_decades": 0.6, "H's_rate_over_D's": 2.5}}}, {"hop": "the proton moves to another O", "saddles_on_the_way": 1, "H_moves_Å": [0.9], "film's_change": {"furthest_move": "O by 0.69 Å", "move_over_0.5_Å": "1 O", "bonds_broken": "2 In–O and 1 Ga–O", "bonds_made": "2 In–O"}, "saddle": {"its_unstable_mode_moves_most": "H", "hydrogen": [{"nearest_O_Å": 1.139, "next_O_Å": 1.32, "between_those_O_Å": 2.45, "nearest_O's_metals": "In at 2.15 Å (6 O), In at 2.17 Å (6 O), In at 2.29 Å (5 O)", "Bader_charge_e": 0.62}], "atoms_within_3.5_Å_of_the_moving_H_xyz": "H 0.00 0.00 0.00; O -1.00 0.53 0.06; O 1.19 -0.53 0.24; In 0.20 1.94 1.42; In -1.89 -0.71 1.58; O 1.45 2.20 -0.18; O -0.70 -2.38 1.13; In 1.05 -2.55 -0.09; In 2.58 0.59 -0.80; O -0.51 0.55 2.88; In -1.94 1.73 -1.48", "imaginary_wavenumber_cm⁻¹": 509}, "end": {"hydrogen_is": "a hydroxyl", "hydrogen": [{"nearest_O_Å": 1.0, "next_O_Å": 1.68, "between_those_O_Å": 2.67, "nearest_O's_metals": "In at 2.11 Å (5 O), In at 2.12 Å (5 O)", "Bader_charge_e": 0.61}]}, "end_over_the_start_eV": {"r²SCAN": 0.34, "HSE06": 0.34, "DD-PBE0": 0.34, "HISS": 0.34, "HSE06, relaxed": 0.33}, "barrier_eV": {"r²SCAN": 0.58, "HSE06": 0.59, "DD-PBE0": 0.6, "HISS": 0.68, "HSE06, relaxed": 0.59}, "barrier's_range_across_methods": {"eV": 0.11, "percent_of_their_mean": 17}, "zero-point_change_eV": -0.11, "rates": {"100 °C": {"prefactor_THz": 230.0, "log10_of_the_rate_per_second": {"r²SCAN": 6.6, "HSE06": 6.3, "DD-PBE0": 6.3, "HISS": 5.2, "HSE06, relaxed": 6.4}, "range_in_decades": 1.4, "H's_rate_over_D's": 3.2}, "250 °C": {"prefactor_THz": 85.0, "log10_of_the_rate_per_second": {"r²SCAN": 8.4, "HSE06": 8.2, "DD-PBE0": 8.1, "HISS": 7.4, "HSE06, relaxed": 8.3}, "range_in_decades": 1.0, "H's_rate_over_D's": 2.4}, "400 °C": {"prefactor_THz": 49.0, "log10_of_the_rate_per_second": {"r²SCAN": 9.4, "HSE06": 9.2, "DD-PBE0": 9.2, "HISS": 8.6, "HSE06, relaxed": 9.3}, "range_in_decades": 0.8, "H's_rate_over_D's": 2.0}}}, {"hop": "the proton moves to another O", "saddles_on_the_way": 2, "at_the_highest": "H turns on its O", "H_moves_Å": [3.07], "film's_change": {"furthest_move": "O by 0.53 Å", "move_over_0.5_Å": "1 O"}, "saddle": {"its_unstable_mode_moves_most": "H", "hydrogen": [{"nearest_O_Å": 0.979, "next_O_Å": 2.07, "between_those_O_Å": 2.86, "nearest_O's_metals": "In at 2.19 Å (6 O), In at 2.25 Å (6 O), In at 2.50 Å (5 O)", "Bader_charge_e": 0.57}], "atoms_within_3.5_Å_of_the_moving_H_xyz": "H 0.00 0.00 0.00; O 0.94 0.28 0.07; O -1.09 -1.69 0.52; In 0.50 -1.03 1.85; In 0.32 1.60 -1.56; O -1.47 1.84 0.19; O -1.11 0.19 -2.19; In -2.01 -1.57 -1.27; O -1.15 0.22 2.67; Ga -2.33 1.37 1.76; In 2.51 1.59 1.50; O 1.84 -2.56 1.45; O 1.79 0.29 2.98", "imaginary_wavenumber_cm⁻¹": 331}, "end": {"hydrogen_is": "a hydroxyl", "hydrogen": [{"nearest_O_Å": 1.014, "next_O_Å": 1.63, "between_those_O_Å": 2.6, "nearest_O's_metals": "Ga at 1.93 Å (4 O), Zn at 2.20 Å (5 O), In at 2.21 Å (6 O)", "Bader_charge_e": 0.61}]}, "end_over_the_start_eV": {"r²SCAN": 0.41, "HSE06": 0.41, "DD-PBE0": 0.41, "HISS": 0.44, "HSE06, relaxed": 0.41}, "barrier_eV": {"r²SCAN": 0.61, "HSE06": 0.6, "DD-PBE0": 0.6, "HISS": 0.59, "HSE06, relaxed": 0.6}, "barrier's_range_across_methods": {"eV": 0.02, "percent_of_their_mean": 4}, "zero-point_change_eV": -0.01, "rates": {"100 °C": {"prefactor_THz": 10.0, "log10_of_the_rate_per_second": {"r²SCAN": 4.7, "HSE06": 4.9, "DD-PBE0": 4.9, "HISS": 5.0, "HSE06, relaxed": 4.9}, "range_in_decades": 0.3, "H's_rate_over_D's": 1.3}, "250 °C": {"prefactor_THz": 10.0, "log10_of_the_rate_per_second": {"r²SCAN": 7.1, "HSE06": 7.3, "DD-PBE0": 7.3, "HISS": 7.3, "HSE06, relaxed": 7.2}, "range_in_decades": 0.2, "H's_rate_over_D's": 1.3}, "400 °C": {"prefactor_THz": 9.9, "log10_of_the_rate_per_second": {"r²SCAN": 8.4, "HSE06": 8.5, "DD-PBE0": 8.5, "HISS": 8.6, "HSE06, relaxed": 8.5}, "range_in_decades": 0.2, "H's_rate_over_D's": 1.3}}}]}, {"charge": "−1", "start": {"hydrogen_is": "H on metal", "hydrogen": [{"nearest_O_Å": 2.848, "its_metals": "In at 1.80 Å (4 O)", "Bader_charge_e": -0.44}]}, "search": "22 relaxations at neighbouring places, 15 NEBs and 22 saddles", "ionising": "It can give electrons to the conduction band, as it becomes a hydroxyl. In r²SCAN the lowest such way found has its top 0.79 eV over the start. That is only an upper bound, and has no rate, since the band lies well over its true edge at this k-point. That way is lower than any hop that was found at this charge, so in r²SCAN it would probably ionise first.", "hops": [{"hop": "H moves among the metals", "saddles_on_the_way": 1, "H_moves_Å": [3.51], "film's_change": {"furthest_move": "O by 1.75 Å", "move_over_0.5_Å": "2 O", "bonds_broken": "2 In–O", "bonds_made": "2 In–O"}, "saddle": {"its_unstable_mode_moves_most": "H", "hydrogen": [{"nearest_O_Å": 2.315, "its_metals": "In at 1.95 Å (4 O), In at 2.14 Å (5 O)", "Bader_charge_e": -0.44}], "atoms_within_3.5_Å_of_the_moving_H_xyz": "H 0.00 0.00 0.00; In -0.34 1.69 0.91; In 1.31 -1.23 1.17; O 0.92 -1.98 -0.78; O -2.02 -0.07 -1.18; O 0.56 0.38 2.29; O 0.96 2.15 -0.66; In -0.58 -1.28 -2.14; In 2.25 0.71 -1.46; O 2.91 0.17 0.49; O 1.15 0.01 -3.03; O -2.44 1.66 1.35; In -3.20 -0.19 0.56; O -2.26 -1.19 2.14; In -1.90 1.60 -2.38", "imaginary_wavenumber_cm⁻¹": 76}, "end": {"hydrogen_is": "H on metal", "hydrogen": [{"nearest_O_Å": 2.393, "its_metals": "In at 1.95 Å (5 O), In at 2.04 Å (5 O), In at 2.06 Å (5 O)", "Bader_charge_e": -0.5}]}, "end_over_the_start_eV": {"r²SCAN": 0.76, "HSE06": 0.67, "DD-PBE0": 0.67, "HISS": 0.59, "HSE06, relaxed": 0.67}, "barrier_eV": {"r²SCAN": 1.8, "HSE06": 1.77, "DD-PBE0": 1.78, "HISS": 1.9, "HSE06, relaxed": 1.77}, "barrier's_range_across_methods": {"eV": 0.13, "percent_of_their_mean": 7}, "zero-point_change_eV": 0.0, "rates": {"100 °C": {"prefactor_THz": 8.8, "log10_of_the_rate_per_second": {"HSE06": -11.0, "DD-PBE0": -11.2, "HISS": -12.7, "HSE06, relaxed": -11.0}, "range_in_decades": 1.8, "H's_rate_over_D's": 1.1}, "250 °C": {"prefactor_THz": 9.0, "log10_of_the_rate_per_second": {"HSE06": -4.1, "DD-PBE0": -4.2, "HISS": -5.4, "HSE06, relaxed": -4.1}, "range_in_decades": 1.3, "H's_rate_over_D's": 1.1}, "400 °C": {"prefactor_THz": 9.0, "log10_of_the_rate_per_second": {"HSE06": -0.3, "DD-PBE0": -0.4, "HISS": -1.3, "HSE06, relaxed": -0.3}, "range_in_decades": 1.0, "H's_rate_over_D's": 1.1}}, "notes": ["At the saddle, in r²SCAN, the highest filled level lies over the conduction edge or within 0.3 eV of it, so in a larger cell the band may take its electrons."]}, {"hop": "H moves among the metals", "saddles_on_the_way": 2, "H_moves_Å": [4.29], "film's_change": {"furthest_move": "O by 0.95 Å", "move_over_0.5_Å": "2 O and 1 In"}, "saddle": {"its_unstable_mode_moves_most": "H", "hydrogen": [{"nearest_O_Å": 2.301, "its_metals": "In at 1.80 Å (6 O)", "Bader_charge_e": -0.38}], "atoms_within_3.5_Å_of_the_moving_H_xyz": "H 0.00 0.00 0.00; In -0.22 -0.92 -1.54; O -2.12 0.26 -0.86; O 1.80 -1.46 -0.29; In -0.04 2.16 1.34; O 0.75 0.56 2.39; O 1.33 2.26 -0.19; In 1.89 -1.05 1.76; In 2.68 0.74 -0.88; In -2.82 0.09 1.08; In -1.48 1.92 -1.86; O 1.63 0.34 -2.59; O -1.88 -0.94 2.64; O -2.06 1.93 1.89; O -1.01 0.17 -3.29", "imaginary_wavenumber_cm⁻¹": 203}, "end": {"hydrogen_is": "H on metal", "hydrogen": [{"nearest_O_Å": 2.295, "its_metals": "In at 1.96 Å (5 O), In at 2.01 Å (5 O)", "Bader_charge_e": -0.46}]}, "end_over_the_start_eV": {"r²SCAN": 1.42, "HSE06": 1.44, "DD-PBE0": 1.45, "HISS": 1.59, "HSE06, relaxed": 1.43}, "barrier_eV": {"r²SCAN": 1.92, "HSE06": 1.92, "DD-PBE0": 1.92, "HISS": 2.03, "HSE06, relaxed": 1.91}, "barrier's_range_across_methods": {"eV": 0.12, "percent_of_their_mean": 6}, "zero-point_change_eV": 0.0, "rates": {"100 °C": {"prefactor_THz": 13.0, "log10_of_the_rate_per_second": {"HSE06": -12.8, "DD-PBE0": -12.8, "HISS": -14.3, "HSE06, relaxed": -12.7}, "range_in_decades": 1.6, "H's_rate_over_D's": 1.2}, "250 °C": {"prefactor_THz": 14.0, "log10_of_the_rate_per_second": {"HSE06": -5.3, "DD-PBE0": -5.4, "HISS": -6.4, "HSE06, relaxed": -5.2}, "range_in_decades": 1.1, "H's_rate_over_D's": 1.2}, "400 °C": {"prefactor_THz": 15.0, "log10_of_the_rate_per_second": {"HSE06": -1.2, "DD-PBE0": -1.2, "HISS": -2.0, "HSE06, relaxed": -1.1}, "range_in_decades": 0.9, "H's_rate_over_D's": 1.2}}, "notes": ["At the saddle, in r²SCAN, the highest filled level lies over the conduction edge or within 0.3 eV of it, so in a larger cell the band may take its electrons."]}]}], "note_on_the_runs": "A run of rough relaxations has up to four, with the time of all and the steps of the longest.", "run_times": ["rough r²SCAN relaxations of a search, in our DFT code, 11 runs (175 atoms): 89 to 503 s each on 8 vCPUs (AMD EPYC).", "rough r²SCAN bands, with their saddles and descents, in our DFT code, 50 runs (175 atoms): 184 to 2,762 s each on 8 vCPUs (AMD EPYC, Intel Xeon).", "r²SCAN saddle search and single point, in our DFT code, 6 runs (175 atoms): 336 to 629 s each on 8 vCPUs (AMD EPYC, Intel Xeon).", "single points in HSE06, DD-PBE0, HISS, with the search for lower states, in our DFT code, 8 runs (175 atoms): 40 to 130 s each on one H200.", "HSE06 saddle search and single point, in our DFT code, 4 runs (175 atoms): 32 to 45 s each on one H200.", "r²SCAN relaxation and single point, in our DFT code, 5 runs (175 atoms): 248 to 308 s each on 8 vCPUs (AMD EPYC, Intel Xeon).", "HSE06 relaxation and single point, in our DFT code, 4 runs (175 atoms): 25 to 34 s each on one H200.", "the whole cell's rough r²SCAN force constants, by finite differences, in our DFT code, 6 runs (175 atoms): 177 to 244 s each on one H200.", "single points in HSE06, DD-PBE0, HISS, with the search for lower states, in our DFT code, 2 runs (175 atoms): 52 to 108 s each on one H100.", "HSE06 saddle search and single point, in our DFT code (175 atoms): 40 s on one H100.", "HSE06 relaxation and single point, in our DFT code (175 atoms): 30 s on one H100.", "the whole cell's rough r²SCAN force constants, by finite differences, in our DFT code (175 atoms): 223 s on one H100."]}